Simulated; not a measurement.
{"formula": "NiTcF6", "space_group": "R-3", "property": "electric field gradients and quadrupole couplings", "method": {"name": "r²SCAN+U (U = 2.4 eV on Ni)", "program": "our DFT code", "known_error": "In our tests on 74 crystals, none a known magnet or with a U, 83 quadrupole couplings lay typically 10% from the measured ones, but small ones can be far off, and in four salts with nearly degenerate d orbitals Fe's Mössbauer splittings were mostly 1.6 to 3 times too large."}, "notes": ["The gradients are for atoms at rest. Vzz is the tensor's principal value of largest size. A coupling is the size of eQVzz/h, for the isotope's tabulated quadrupole moment Q (Stone, IAEA, INDC(NDS)-0833, 2021).", "The gradient at Ni is less sure than the known error says. In our repeats of gradients over 0.3 × 10²¹ V/m² that passed our other checks, our DFT code's and VASP's sizes differed by over a quarter at 17 of 48 sites of Ni and 12 of 44 of Ir, against 4% of all others.", "The gradients are those of the magnetic state, whose order, uneven filling of the orbitals or slight distortion can give a site a gradient or an asymmetry that the structure's symmetry forbids. Where it makes a site's atoms differ, the largest is given. An NQR line leaves out the hyperfine field of that order, which would split it.", "The remaining notes are on the crystal's structure and ground state.", "r²SCAN+U can choose the wrong magnetic order, or give one to a crystal that really has none."], "caution": "The crystal's structure or ground state is in some doubt; see the notes after the results.", "values": {"sites": {"Ni": {"Vzz_1e21_V_per_m2": -0.195, "asymmetry": 0.0, "Vzz_axis": "along c", "isotope": "61Ni", "quadrupole_coupling_size_MHz": 0.765, "highest_NQR_line_MHz": 0.382}, "Tc": {"Vzz_1e21_V_per_m2": -0.69, "asymmetry": 0.0, "isotope": "99Tc", "quadrupole_coupling_size_MHz": 2.14, "highest_NQR_line_MHz": 0.356}, "F": {"Vzz_1e21_V_per_m2": 13.3, "asymmetry": 0.27}}}, "structure": {"cell": {"a": 5.055, "c": 13.726}, "sites": [["Ni", "3a", 0, 0, 0], ["Tc", "3b", 0, 0, 0.5], ["F", "18f", 0.0054, 0.3708, 0.2488]], "relaxed_in": "r²SCAN+U (U = 2.4 eV on Ni)", "starting_structure": "a calculated one from the Open Quantum Materials Database"}, "ground_state": {"method": "r²SCAN+U", "program": "our DFT code", "energy_above_hull_meV_per_atom": 0, "magnetic_order": "ferrimagnetic"}, "notes_on_the_results": {"notes": ["By Löwdin's projections, Ni's d orbitals hold 8.17 electrons, and dxy + dx²−y² − (dxz + dyz)/2 − dz² is +0.01, with z along the axis of Vzz. These counts move charge from anions to cations, so they compare only between sites with like neighbours, and to about 0.03 electron. A positive imbalance makes Vzz more positive, but uneven p orbitals, which aren't counted, often outweigh it.", "The remaining notes are on the crystal's structure and ground state.", "The crystal has moments on Tc, which has no U, and in our tests on such compounds the gap in r²SCAN+U was typically a third of HSE06's."]}, "run_times": {"this_property": ["Our DFT code, r²SCAN+U single point with electric field gradients (8 atoms, 432 k-points, spin-polarised): 92 s on 4 vCPUs (Intel Xeon).", "Our DFT code, r²SCAN+U single point (8 atoms, 432 k-points, spin-polarised): 79 s on 4 vCPUs (Intel Xeon).", "Together these used 11 vCPU-minutes."]}}